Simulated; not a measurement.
{"molecule": "Cu(CO)", "what": "The cross section and rate for the ionisation of carbonylcopper by electrons, with its polarisability, in the gas", "formula": "CCuO", "ligands": {"CO": "carbonyl"}, "about": "Each species is calculated as one molecule in vacuum, in its lowest form found. Molecules are chosen to fill series, and some have never been made.", "series": ["The ions of M(CO), in the gas", "The ions of CuL (L neutral), in the gas", "The ions of Cu(CO)ₙ, in the gas"], "method": {"structure": "The lowest form found of the neutral, a doublet, from starts that the learned potential OrbMol-v2 proposed. It was relaxed in ωB97X-D3(BJ), in PySCF.", "cross_section": "The binary-encounter-Bethe (BEB) model of Kim and Rudd (Phys. Rev. A 50, 3954), a formula with no fitted constant, on the binding and kinetic energies of Hartree–Fock orbitals from PySCF 2.15.1. Those are in def2-TZVP. The level with the largest share (97%) of the orbital that ωB97X-D3(BJ)'s ion lacks is moved to ωB97M-V's vertical ionisation energy, as is any that lies above that, and the others keep Hartree–Fock's energies, which are often too deep. The rates depend strongly on those levels, so they're rougher than the peak. It's the total over all the ions that a collision gives, but leaves out excitation followed by autoionisation. Orbitals of like energies are listed together. Atoms beyond Ne have that basis uncontracted, and SBKJC core potentials, after Huo and Kim (Chem. Phys. Lett. 319, 576). Ionisation from those cores is left out.", "on_G₀W₀'s_levels": "The same sum, on ωB97X-D3(BJ)'s orbitals in that basis, with their binding energies from PySCF's G₀W₀ (density-fitted, by analytic continuation), and with no level moved. Each estimates a band of the photoelectron spectrum, without spin–orbit coupling, though beyond about 20 eV a real band often breaks up into satellites. Levels that DFT puts deeper than 40 eV only keep DFT's energies, and are marked so. A level's make-up is Löwdin's, in the free atoms' orbitals. Each spin has levels of its own, which only roughly stand for the ion's multiplets.", "dipole_and_polarisability": "ωB97M-V without its VV10 term, in PySCF, with all electrons in x2c-TZVPPall and diffuse functions. The polarisability is the electronic part alone, from the dipole in small static fields."}, "checks_against_measurements": ["On 1 measured peak cross section of a transition metal's compound, BEB on Hartree–Fock's levels is off by 0.30 Å² (2.0%), but that is too few to judge. BEB on G₀W₀'s levels is off by 9.7%.", "The rates, and the cross sections away from the peak, aren't checked.", "On 23 measured first photoelectron bands of transition metals' compounds (mostly closed shells), G₀W₀ is off by a mean of 0.25 eV (2.6%) and at most 0.7 eV, which passes the limit of 5% that was set beforehand. Their deeper levels aren't checked.", "On 16 measured polarisabilities (of hydrides, halides, three metallocenes and OsO4), ωB97M-V is off by a mean of 0.31 Å³ (3.6%), which passes the limit of 6% that was set beforehand, as do its trends. It had no case like this one, so this counts as unchecked."], "vertical_ionisation_energy_eV": {"ωB97M-V": 6.69, "PBE0-D3(BJ)": 7.01, "r²SCAN-D4": 7.36, "B2GP-PLYP-D3(BJ)": 6.82, "CCSD(T)": 6.71}, "Hartree–Fock_orbitals_[binding_eV,kinetic_eV,electrons]": [[5.9, 14.3, 1, "moved to the ionisation energy"], [12.8, 225.5, 2], [13.6, 252.5, 8], [17.4, 63.9, 1], [18.0, 62.7, 1], [18.1, 54.8, 2], [18.5, 60.0, 2], [22.7, 71.2, 2], [42.1, 78.2, 2], [92.2, 137.2, 6], [140.9, 72.1, 2], [310.2, 436.2, 2], [563.1, 794.5, 2]], "BEB_cross_section_Å²": {"8 eV": 0.367, "10 eV": 0.883, "12 eV": 1.28, "15 eV": 1.81, "20 eV": 2.69, "30 eV": 4.18, "50 eV": 5.51, "70 eV": 5.93, "100 eV": 6.0, "200 eV": 5.34, "500 eV": 3.64, "1000 eV": 2.39}, "its_peak": {"eV": 89, "Å²": 6.02}, "BEB_rate_coefficient_for_Maxwellian_electrons_m³_per_s": {"kT = 2 eV": {"value": 9e-16, "with_the_methods'_highest_and_lowest_ionisation_energies": [5.5e-16, 9e-16]}, "kT = 3 eV": {"value": 3.7e-15, "with_the_methods'_highest_and_lowest_ionisation_energies": [2.6e-15, 3.7e-15]}, "kT = 5 eV": {"value": 1.4e-14, "with_the_methods'_highest_and_lowest_ionisation_energies": [1.1e-14, 1.4e-14]}, "kT = 10 eV": {"value": 4.9e-14, "with_the_methods'_highest_and_lowest_ionisation_energies": [4.3e-14, 4.9e-14]}}, "on_G₀W₀'s_levels": {"G₀W₀_levels_[binding_eV,kinetic_eV,electrons,make-up]": [[6.6, 23.1, 1, "65% Cu 4s"], [9.7, 232.2, 1, "86% Cu 3d"], [9.9, 233.0, 1, "87% Cu 3d"], [10.2, 254.4, 8, "98% Cu 3d"], [15.2, 57.6, 1, "31% C 2s, 28% C 2p"], [15.6, 57.5, 1, "30% C 2s, 28% C 2p"], [16.6, 55.9, 4, "65% O 2p, 29% C 2p"], [19.6, 70.8, 2, "55% O 2p, 20% O 2s"], [35.7, 79.3, 2, "58% O 2s"], [78.9, 137.1, 6, "100% Cu 3p", "DFT's"], [122.7, 71.9, 2, "99% Cu 3s", "DFT's"], [283.3, 435.4, 2, "100% C 1s", "DFT's"], [525.9, 793.7, 2, "100% O 1s", "DFT's"]], "BEB_cross_section_Å²": {"8 eV": 0.304, "10 eV": 0.723, "12 eV": 1.29, "15 eV": 2.05, "20 eV": 3.3, "30 eV": 5.21, "50 eV": 6.88, "70 eV": 7.42, "100 eV": 7.55, "200 eV": 6.74, "500 eV": 4.6, "1000 eV": 3.02}, "its_peak": {"eV": 93, "Å²": 7.56}, "BEB_rate_coefficient_for_Maxwellian_electrons_m³_per_s": {"kT = 2 eV": 8.4e-16, "kT = 3 eV": 3.8e-15, "kT = 5 eV": 1.6e-14, "kT = 10 eV": 6e-14}, "agreement": "Its first level, at 6.62 eV, is 1% below ωB97M-V's vertical ionisation energy. Its peak is 26% above that on Hartree–Fock's levels, and its rate at kT = 3 eV is 2% above theirs."}, "in_ωB97M-V": {"dipole_moment_D": 1.27, "mean_polarisability_Å³": 11.2}, "atoms_in_ωB97X-D3(BJ)_Å": "Cu 0.000 0.000 0.000; C -1.779 0.433 0.743; O -2.315 0.861 1.646", "run_times": ["ωB97X-D3(BJ) relaxations of a neutral species, with its vibrations, and its single points in four functionals and with spin–orbit coupling, and its ions at that structure, its Hartree–Fock orbitals and its dipole in small fields, in PySCF (3 atoms): 272 s on 4 vCPUs (AMD EPYC).", "ωB97X-D3(BJ) single points of a neutral and its cation, with the neutral's Hartree–Fock orbitals and G0W0 levels, in PySCF (3 atoms): 58 s on 4 vCPUs (Intel Xeon)."]}